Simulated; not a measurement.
{"formula": "Co2B", "space_group": "I4/mcm", "property": "formation and cohesive energy", "units": {"formation energy": "eV per atom", "cohesive energy": "eV per atom"}, "notes": ["The measured volume is a single paper's, mostly at room temperature, and other papers' can differ from it by 1 or 2%.", "These energies are for 0 K, without zero-point motion, and without spin–orbit coupling unless their method names it.", "The starting structure is a measured one from the Crystallography Open Database, with 6 atoms in the primitive cell.", "Each ground state has the lowest of a few collinear magnetic orders, which needn't be the real crystal's.", "A method without structure_from relaxed the crystal itself. Its time sums all of its runs on this crystal, with any search of magnetic orders. A method with structure_from starts from that ground state, whose runs its time leaves out, and so does one with relaxed_again_from, which then relaxes the crystal by its own method. Runs on elements and free atoms, which many crystals share, are mostly left out too. Machines differ, so like runs' times can differ severalfold. K-points are counted before symmetry."], "calculated": {"learned potentials": [{"method": "MACE-MPA-0 (a learned potential that was trained on PBE), at its own relaxed structure and not DFT's", "program": "UPET 0.3.1; MACE 0.3.16; ASE 3.30", "values": {"formation energy": -0.263}, "vCPU_hours": 0.26, "longest_run": "The learned potentials MACE-MPA-0, PET-MAD, PET-OMat and PET-OMATPES, relaxation in each (16 atoms): 36 s on 4 vCPUs (AMD EPYC)", "time_is_shared_with": ["PET-OMATPES", "PET-OMat"]}, {"method": "PET-OMat (a learned potential that was trained on PBE), at its own relaxed structure and not DFT's", "program": "UPET 0.3.1; MACE 0.3.16; ASE 3.30", "values": {"formation energy": -0.262}, "vCPU_hours": 0.26, "longest_run": "The learned potentials MACE-MPA-0, PET-MAD, PET-OMat and PET-OMATPES, relaxation in each (16 atoms): 36 s on 4 vCPUs (AMD EPYC)", "time_is_shared_with": ["PET-OMATPES", "MACE-MPA-0"]}, {"method": "PET-OMATPES (a learned potential that was trained on r²SCAN), at its own relaxed structure and not DFT's", "program": "UPET 0.3.1; MACE 0.3.16; ASE 3.30", "notes": ["In our tests against r²SCAN, PET-OMATPES's formation energies were typically 0.1 eV too low for each Co (with a scatter of 0.1)."], "values": {"formation energy": -0.189}, "vCPU_hours": 0.26, "longest_run": "The learned potentials MACE-MPA-0, PET-MAD, PET-OMat and PET-OMATPES, relaxation in each (16 atoms): 36 s on 4 vCPUs (AMD EPYC)", "time_is_shared_with": ["PET-OMat", "MACE-MPA-0"]}], "the local density approximation": [{"method": "LDA", "program": "our DFT code", "notes": ["Its PAW files were made for PBE, and in tests two programs' LDA formation energies typically differed by 0.01 eV per atom, and by 0.02 in oxides."], "values": {"formation energy": -0.332}, "volume_above_measured_percent": -8.2, "magnetic_order": "ferromagnetic", "vCPU_hours": 0.84, "longest_run": "Our DFT code, LDA single point (6 atoms, 9×9×9 k-mesh, spin-polarised, light settings): 44 s on 4 vCPUs (Intel Xeon)"}], "GGAs": [{"method": "AM05", "program": "VASP 6.6.1", "values": {"formation energy": -0.325}, "volume_above_measured_percent": -5.8, "magnetic_order": "ferromagnetic"}, {"method": "BLYP", "program": "our DFT code", "values": {"formation energy": -0.115}, "volume_above_measured_percent": 2.8, "magnetic_order": "ferromagnetic", "vCPU_hours": 0.73, "longest_run": "Our DFT code, BLYP single point (6 atoms, 576 k-points, spin-polarised, light settings): 67 s on 4 vCPUs (Intel Xeon)"}, {"method": "PBE", "program": "VASP 6.6.1", "values": {"formation energy": -0.243}, "volume_above_measured_percent": -1.5, "magnetic_order": "ferromagnetic"}, {"method": "PBE", "program": "our DFT code", "values": {"formation energy": -0.245}, "volume_above_measured_percent": -1.7, "magnetic_order": "ferromagnetic", "vCPU_hours": 0.5, "longest_run": "Our DFT code, PBE single point (12 atoms, 288 k-points, spin-polarised, light settings): 1.8 min on 4 vCPUs (Intel Xeon)"}, {"method": "PBEsol", "program": "our DFT code", "values": {"formation energy": -0.307}, "volume_above_measured_percent": -5.3, "magnetic_order": "ferromagnetic", "vCPU_hours": 0.5, "longest_run": "Our DFT code, PBEsol single point (6 atoms, 9×9×9 k-mesh, spin-polarised, light settings): 46 s on 4 vCPUs (Intel Xeon)"}, {"method": "PBEsol", "program": "VASP 6.6.1", "values": {"formation energy": -0.305}, "volume_above_measured_percent": -5.2, "magnetic_order": "ferromagnetic"}, {"method": "revPBE", "program": "our DFT code", "values": {"formation energy": -0.229}, "volume_above_measured_percent": 0.2, "magnetic_order": "ferromagnetic", "vCPU_hours": 0.94, "longest_run": "Our DFT code, revPBE single point (12 atoms, 288 k-points, spin-polarised, light settings): 2.9 min on 4 vCPUs (Intel Xeon)"}, {"method": "RPBE", "program": "our DFT code", "values": {"formation energy": -0.221}, "volume_above_measured_percent": 0.9, "magnetic_order": "ferromagnetic", "vCPU_hours": 0.84, "longest_run": "Our DFT code, RPBE single point (12 atoms, 288 k-points, spin-polarised, light settings): 3.4 min on 4 vCPUs (Intel Xeon)"}], "GGAs with dispersion forces": [{"method": "BEEF-vdW", "program": "VASP 6.6.1", "values": {"formation energy": -0.199}, "volume_above_measured_percent": 0.0, "magnetic_order": "ferromagnetic"}, {"method": "optB86b-vdW", "program": "VASP 6.6.1", "values": {"formation energy": -0.245}, "volume_above_measured_percent": -3.2, "magnetic_order": "ferromagnetic"}, {"method": "optB88-vdW", "program": "VASP 6.6.1", "values": {"formation energy": -0.195}, "volume_above_measured_percent": -1.6, "magnetic_order": "ferromagnetic"}, {"method": "PBE+D3", "program": "our DFT code", "values": {"formation energy": -0.283}, "volume_above_measured_percent": -4.5, "magnetic_order": "ferromagnetic", "vCPU_hours": 1.2, "longest_run": "Our DFT code, PBE+D3 single point (12 atoms, 864 k-points, spin-polarised): 96 s on 16 vCPUs (AMD EPYC)"}, {"method": "rev-vdW-DF2", "program": "VASP 6.6.1", "values": {"formation energy": -0.24}, "volume_above_measured_percent": -3.1, "magnetic_order": "ferromagnetic"}, {"method": "revPBE+D3", "program": "our DFT code", "values": {"formation energy": -0.306}, "volume_above_measured_percent": -5.5, "magnetic_order": "ferromagnetic", "vCPU_hours": 0.49, "longest_run": "Our DFT code, revPBE+D3 single point (6 atoms, 9×9×9 k-mesh, spin-polarised, light settings): 76 s on 4 vCPUs (Intel Xeon)"}, {"method": "rVV10", "program": "VASP 6.6.1", "values": {"formation energy": -0.197}, "volume_above_measured_percent": -0.7, "magnetic_order": "ferromagnetic"}, {"method": "vdW-DF-cx", "program": "VASP 6.6.1", "values": {"formation energy": -0.274}, "volume_above_measured_percent": -4.2, "magnetic_order": "ferromagnetic"}, {"method": "vdW-DF2", "program": "VASP 6.6.1", "values": {"formation energy": -0.069}, "volume_above_measured_percent": 4.1, "magnetic_order": "ferromagnetic"}, {"method": "vdW-DF3-opt2", "program": "VASP 6.6.1", "values": {"formation energy": -0.244}, "volume_above_measured_percent": -3.4, "magnetic_order": "ferromagnetic"}, {"method": "BEEF-vdW, with its ensemble's spread", "program": "VASP 6.6.1", "relaxed_again_from": "r²SCAN", "magnetic_order_of_its_ground_state": "ferromagnetic", "uncertainty_of_the_calculation": {"formation energy": 0.09}, "values": {"formation energy": -0.199}}], "meta-GGAs": [{"method": "LAK", "program": "VASP 6.6.1", "values": {"formation energy": -0.032}, "volume_above_measured_percent": 1.9, "magnetic_order": "ferromagnetic"}, {"method": "MS2", "program": "VASP 6.6.1", "notes": ["In our tests on magnetic metals, MS2's runs in VASP on one structure settled in states up to 0.17 eV per atom apart."], "values": {"formation energy": -0.094}, "volume_above_measured_percent": -2.9, "magnetic_order": "ferromagnetic", "notes_on_the_results": {"notes": ["Its formation energy is from ferromagnetic fcc Co (space group Fm-3m, not its usual form) and α-rhombohedral B (space group R-3m)."]}}, {"method": "revTPSS", "program": "VASP 6.6.1", "notes": ["In our tests this functional took one or more elements, which it isn't run on, to energies that seem too low by over 0.1 eV per atom. A compound could do the same."], "values": {"formation energy": -0.297}, "volume_above_measured_percent": -4.7, "magnetic_order": "ferromagnetic"}, {"method": "r²SCAN", "program": "our DFT code", "values": {"formation energy": -0.182, "cohesive energy": 5.4}, "volume_above_measured_percent": -2.9, "magnetic_order": "ferromagnetic", "vCPU_hours": 0.68, "longest_run": "Our DFT code, r²SCAN single point (6 atoms, 576 k-points, spin-polarised, light settings): 3.1 min on 4 vCPUs (Intel Xeon 6975P-C)", "notes_on_the_results": {"notes": ["Its formation energy is from ferromagnetic fcc Co (space group Fm-3m, lower in r²SCAN than its usual form) and α-rhombohedral B (space group R-3m)."]}}, {"method": "r²SCAN", "program": "VASP 6.6.1", "values": {"formation energy": -0.182, "cohesive energy": 5.37}, "volume_above_measured_percent": -2.9, "magnetic_order": "ferromagnetic", "notes_on_the_results": {"notes": ["Its formation energy is from ferromagnetic fcc Co (space group Fm-3m, lower in r²SCAN than its usual form) and α-rhombohedral B (space group R-3m)."]}}, {"method": "r²SCAN", "program": "ABINIT 10.8.3", "values": {"formation energy": -0.177}, "volume_above_measured_percent": -2.4, "magnetic_order": "ferromagnetic", "notes_on_the_results": {"notes": ["Its formation energy is from ferromagnetic fcc Co (space group Fm-3m, lower in r²SCAN than its usual form) and α-rhombohedral B (space group R-3m)."]}}, {"method": "r²SCAN+D3", "program": "our DFT code", "values": {"formation energy": -0.202}, "volume_above_measured_percent": -4.0, "magnetic_order": "ferromagnetic", "vCPU_hours": 0.65, "longest_run": "Our DFT code, r²SCAN+D3 single point (6 atoms, 9×9×9 k-mesh, spin-polarised, light settings): 72 s on 4 vCPUs (Intel Xeon)"}, {"method": "r²SCAN+D4", "program": "our DFT code", "values": {"formation energy": -0.208}, "volume_above_measured_percent": -3.7, "magnetic_order": "ferromagnetic", "vCPU_hours": 1.1, "longest_run": "Our DFT code, r²SCAN+D4 single point (6 atoms, 9×9×9 k-mesh, spin-polarised, light settings): 3.6 min on 4 vCPUs (Intel Xeon)"}, {"method": "r²SCAN+rVV10", "program": "our DFT code", "values": {"formation energy": -0.195, "cohesive energy": 5.62}, "volume_above_measured_percent": -3.5, "magnetic_order": "ferromagnetic", "vCPU_hours": 0.93, "longest_run": "Our DFT code, r²SCAN+rVV10 single point (6 atoms, 9×9×9 k-mesh, spin-polarised, light settings): 4.3 min on 4 vCPUs (Intel Xeon)", "notes_on_the_results": {"notes": ["Its formation energy is from ferromagnetic fcc Co (space group Fm-3m, lower in r²SCAN+rVV10 than its usual form) and α-rhombohedral B (space group R-3m)."]}}, {"method": "r²SCAN-L", "program": "VASP 6.6.1", "notes": ["In our tests this functional took one or more elements, which it isn't run on, to energies that seem too low by over 0.1 eV per atom. A compound could do the same."], "values": {"formation energy": -0.198}, "volume_above_measured_percent": -1.6, "magnetic_order": "ferromagnetic", "notes_on_the_results": {"notes": ["Its formation energy is from ferromagnetic fcc Co (space group Fm-3m, not its usual form) and α-rhombohedral B (space group R-3m)."]}}], "hybrid functionals": [{"method": "B3LYP", "program": "our DFT code", "values": {"formation energy": 0.047}, "volume_above_measured_percent": 1.1, "magnetic_order": "ferromagnetic", "vCPU_hours": 9.6, "longest_run": "Our DFT code, B3LYP relaxation (12 atoms, 108 k-points, spin-polarised, 8 steps): 16 min on 16 vCPUs (AMD EPYC)"}, {"method": "HSE06", "program": "our DFT code", "values": {"formation energy": -0.042}, "volume_above_measured_percent": 2.9, "magnetic_order": "antiferromagnetic", "vCPU_hours": 21, "longest_run": "Our DFT code, HSE06 relaxation (12 atoms, 108 k-points, spin-polarised, 11 steps): 59 min on 16 vCPUs (Intel Xeon)"}, {"method": "HSE06+D3", "program": "our DFT code", "values": {"formation energy": -0.071}, "volume_above_measured_percent": -1.8, "magnetic_order": "ferrimagnetic", "vCPU_hours": 21, "longest_run": "Our DFT code, HSE06+D3 relaxation (12 atoms, 108 k-points, spin-polarised, 9 steps): 53 min on 16 vCPUs (Intel Xeon)", "notes_on_the_results": {"notes": ["Its ground state is ferrimagnetic by opposed spins, unequal in size or number, on sites that are all alike in the starting structure."]}}, {"method": "HSEsol", "program": "our DFT code", "values": {"formation energy": -0.086}, "volume_above_measured_percent": -4.5, "magnetic_order": "ferromagnetic", "vCPU_hours": 8.9, "longest_run": "Our DFT code, HSEsol relaxation (12 atoms, 108 k-points, spin-polarised, 14 steps): 20 min on 16 vCPUs (AMD EPYC)"}, {"method": "PBE0", "program": "our DFT code", "values": {"formation energy": -0.021}, "volume_above_measured_percent": -2.2, "magnetic_order": "ferromagnetic", "vCPU_hours": 9.5, "longest_run": "Our DFT code, PBE0 relaxation (12 atoms, 108 k-points, spin-polarised, 12 steps): 20 min on 16 vCPUs (Intel Xeon)"}, {"method": "r²SCAN0", "program": "our DFT code", "values": {"formation energy": -0.002}, "volume_above_measured_percent": 5.0, "magnetic_order": "antiferromagnetic", "vCPU_hours": 13, "longest_run": "Our DFT code, r²SCAN0 relaxation (12 atoms, 108 k-points, spin-polarised, 13 steps): 28 min on 16 vCPUs (AMD EPYC)", "notes_on_the_results": {"notes": ["Its formation energy is from hcp Co (space group P6_3/mmc, antiferromagnetic in the lowest state that our search found in r²SCAN0, unlike the real metal) and α-rhombohedral B (space group R-3m)."]}}, {"method": "r²SCANh", "program": "our DFT code", "values": {"formation energy": -0.09}, "volume_above_measured_percent": -3.0, "magnetic_order": "ferromagnetic", "vCPU_hours": 6.1, "longest_run": "Our DFT code, r²SCANh relaxation (12 atoms, 108 k-points, spin-polarised, 5 steps): 8.2 min on 16 vCPUs (AMD EPYC)"}], "the RPA": [{"method": "RPA", "program": "VASP 6.6.1", "structure_from": "r²SCAN", "magnetic_order_of_its_ground_state": "ferromagnetic", "qualified_as": {"formation energy": "from ferromagnetic hcp Co"}, "uncertainty_of_the_calculation": {"formation energy": 0.06, "cohesive energy": 0.41}, "notes": ["In our two tests on magnetic alloys the RPA was no surer than r²SCAN.", "The RPA's orbitals, r²SCAN's and not PBEsol's, were chosen here partly because they matched measured energies and volumes slightly better, in tests that may have included this crystal."], "values": {"formation energy": -0.13, "cohesive energy": 4.82}}]}, "without_a_value": [{"methods": ["PBE+U in our DFT code"], "why": "Our set-up doesn't run it: PBE+U's Hubbard U and elements' energies were fitted to oxides, and don't hold in an alloy."}, {"methods": ["SCAN in VASP"], "why": "Our set-up doesn't run it."}, {"methods": ["OFR2 in VASP"], "why": "Our set-up doesn't run it."}, {"methods": ["AFQMC on cohesion, on r²SCAN in our DFT code"], "why": "Our set-up doesn't run it: As it's set up here, AFQMC walks closed shells at one k-point, so it takes only an insulator without moments, and this crystal isn't one."}, {"methods": ["diffusion Monte Carlo on cohesion, on r²SCAN in our DFT code"], "why": "Our set-up doesn't run it: As it's set up here, diffusion Monte Carlo takes only an insulator without moments, and this crystal isn't one."}]}